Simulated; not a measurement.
{"formula": "C12H16N4NiO4S", "space_group": "C2/c", "property": "Bader charges", "method": {"name": "r²SCAN+rVV10, with Bader's analysis of the density", "program": "our DFT code", "known_error": "In our tests on over 100 crystals, our DFT code's and VASP's mean charges of an element differed by 0.01 e in the median, and by about 0.3 e at most, in perchlorates, where our DFT code's match a calculation with all the electrons."}, "notes": ["Sites are numbered by element in the order of the structure's list, and are given only where an element's atoms differ by 0.05 e or more.", "A Bader charge is not an oxidation state: in a salt it's usually smaller, and in an alloy it also counts how the atoms share the space.", "Our own script averages the atoms' charges, and gives any maximum of the density on a bond between two like atoms of a non-metal or metalloid to those atoms.", "The remaining notes are on the crystal's structure and ground state.", "Without a U, the gap in r²SCAN+rVV10 of a compound with moments on an open d shell can be several times too narrow.", "r²SCAN+rVV10 can choose the wrong magnetic order, or give one to a crystal that really has none."], "caution": "The crystal's structure or ground state is in some doubt; see the notes after the results.", "structure": {"cell": {"a": 24.624, "b": 6.065, "c": 10.43, "beta": 114.48}, "sites": [["N", "8f", 0.0642, 0.2459, 0.0106], ["N", "8f", 0.0745, 0.0987, 0.6772], ["H", "8f", 0.0584, 0.3401, 0.925], ["H", "8f", 0.0613, 0.347, 0.0866], ["H", "8f", 0.0719, 0.2596, 0.7026], ["H", "8f", 0.0752, 0.0047, 0.7592], ["H", "8f", 0.1587, 0.3144, 0.9464], ["H", "8f", 0.1752, 0.3441, 0.7412], ["H", "8f", 0.2449, 0.0591, 0.0066], ["H", "8f", 0.2537, 0.2685, 0.6572], ["Ni", "4a", 0, 0, 0], ["C", "8f", 0.1193, 0.1279, 0.0592], ["C", "8f", 0.1244, 0.056, 0.6444], ["C", "8f", 0.1634, 0.1711, 0.0125], ["C", "8f", 0.1725, 0.1978, 0.6791], ["C", "8f", 0.2115, 0.0277, 0.0467], ["C", "8f", 0.2163, 0.1565, 0.63], ["O", "8f", 0.0309, 0.1867, 0.3762], ["O", "8f", 0.0457, 0.4661, 0.2317], ["S", "4e", 0, 0.3275, 0.25]], "relaxed_in": "r²SCAN+rVV10", "starting_structure": "a measured one from the Crystallography Open Database"}, "values": {"mean_charges_e": {"N": -1.2, "H": 0.25, "Ni": 1.24, "C": 0.1, "O": -1.42, "S": 4.06}, "charges_of_unlike_sites_e": {"H1": 0.43, "H2": 0.47, "H3": 0.47, "H4": 0.43, "H5": 0.05, "H6": 0.05, "H7": 0.05, "H8": 0.06, "C1": 0.35, "C2": 0.36, "C3": -0.03, "C4": -0.02, "C5": -0.04, "C6": -0.03}, "mean_basin_volumes_Å3": {"N": 13.1, "H": 5.0, "Ni": 9.4, "C": 10.9, "O": 16.2, "S": 3.4}}, "ground_state": {"method": "r²SCAN+rVV10", "program": "our DFT code", "energy_above_hull_meV_per_atom": 155, "magnetic_order": "ferromagnetic", "kind_of_order_is_decided_in_this_method": false}, "notes_on_the_results": {"notes": ["The basins leave out 4% of the cell, where the density is under 0.001 electrons per bohr³.", "The remaining notes are on the crystal's structure and ground state.", "The magnetic order is undecided, since the lowest states are too close to rank with confidence.", "The gap depends on the order: in r²SCAN+rVV10 and on the same k-points, another state, with opposed spins and no net moment, has a gap that is 0.12 eV wider."]}, "run_times": {"this_property": ["Our DFT code, r²SCAN+rVV10 single point with Bader charges (76 atoms, 60 k-points, spin-polarised): 2.3 min on 16 vCPUs (AMD EPYC)."]}}